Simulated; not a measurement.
{"material": "amorphous SiO₂/largely crystalline HfO₂ with an oxide layer of 75% Al and 25% Gd", "family": "dipole layers between amorphous silica and largely crystalline hafnia", "design": {"dopant": "Al", "codopant": "Gd", "share": 25}, "added_cations_1e14_per_cm2": {"Al": 5.44, "Gd": 1.81}, "method": "Learned potentials made this structure. NEP89 quenched the two films, and PET-MAD relaxed them, and then, with every mass set to 25 u, melted the middle of the stack at 5000 K, held it at 3200 K for 4.5 ps, cooled it to 1400 K in 9 ps and then to 100 K, and relaxed it. r²SCAN in VASP at 420 eV (PAW, Γ point, dipole correction) then relaxed it for up to 12 steps, towards 0.12 eV/Å. Atoms tagged 0 stayed where the potentials put them, and those tagged 2 moved as one body. A threshold shift is the vacuum step of a blank, which is the same stack with a layer of HfO₂, less this stack's. The learned potential is poor for open 4f shells, so it melted Y in place of Gd, and only the DFT relaxation tells the two apart. There Gd is trivalent, with its 4f electrons held in the core, so their levels are left out of the gap. Our DFT code has no PAW file of Eu, Gd or Yb with 4f in the core, so VASP calculated these cells. The undoped ones are our DFT code's.", "check_against_measurements": "This method missed its check: for six elements, differences between mean shifts were 0.32 V off, where 0.25 was allowed and predicting no change gives 0.44. That supports a large change's direction, and not its size. The other quantities are unchecked. Measured with Al alone, in other stacks: +40 mV for each 10¹⁴/cm² (Suarez-Segovia et al., IEEE Electron Device Letters), and +0.12 V for 0.56 nm of its oxide (Zheng et al., IEEE Transactions on Electron Devices, 2022). Measured with Gd alone, in other stacks: about −0.35 V from a cap of unknown dose, though +0.11 V without the gate's silicon overlayer (Caraveo-Frescas et al., Applied Physics Letters, 2012).", "limits": "There is no silicon channel, gate metal or fixed charge, and the layer was put at the interface by hand. The potentials have no explicit long-range electrostatics. PET-MAD's energies favour large dipoles more than r²SCAN's do, so it probably exaggerates differences between layers. The slab's free faces can set its gap. The melt's height is fixed by an assumed volume for each oxide, which the added thickness mostly repeats.", "note": "This is one small glass. Its step scatters from glass to glass by 0.6 to 1.2 V, depending on the layer, so only the mean of many is a prediction. A state's shares are of its weight inside VASP's PAW spheres, and another division would give other shares.", "zero_of_the_shifts": "The blank only adds HfO₂ to HfO₂, which should shift nothing, yet its vacuum step lies 0.26 ± 0.05 V from that of the stack with no layer, for an unknown cause. So the zero of these shifts is unsure by about that much, and those from the blank were mostly more negative than the measured ones. This layer's mean shift is negative from the blank and positive from the stack with no layer, so the calculation doesn't show which way it moves a threshold.", "threshold_shift_of_all_cells_V": {"mean": -0.094, "standard_error": 0.076, "cells": 127, "mean_from_the_stack_with_no_layer": 0.171}, "r2SCAN": {"vacuum_step_hafnia_less_silica_eV": -2.245, "slab_gap_eV": 4.055, "highest_filled_state_shares": {"O": 0.94, "Si": 0.0, "Hf": 0.01, "Al": 0.0, "Gd": 0.04}, "lowest_empty_state_shares": {"O": 0.14, "Si": 0.0, "Hf": 0.85, "Al": 0.0, "Gd": 0.01}, "threshold_shift_V": 0.246, "largest_force_left_eV_per_angstrom": 0.125, "dopants": {"Al": {"effective_coordination_number": 4.03, "oxygen_bond_angstrom": 1.801, "share_of_its_oxygens_on_Si": 0.41, "share_of_its_oxygens_on_Hf": 0.55}, "Gd": {"effective_coordination_number": 5.79, "oxygen_bond_angstrom": 2.351, "share_of_its_oxygens_on_Si": 0.29, "share_of_its_oxygens_on_Hf": 0.64}}, "Si_O_Si_bridges": 41, "oxygens_on_one_Si": 14, "O_O_bonds": 0}, "HSE06_on_that_structure": {"slab_gap_eV": 5.21}, "structure_from_the_learned_potentials": {"cell_angstrom": [10.5, 10.5, 28.0], "elements": "O O O O Si O O Si O O O Si O O Si O O Si O O O O O O O O O O Si O Si O Si O O Si O Si O O O O Si O Si O O Si O O Si Si Si O O Si O O O O O Si Si O Si Si O Si Si Si O O O O O O O O O O O Hf Hf O Hf Hf O O O O O O O O O O O O O Hf O Hf O Hf O O O Hf O O O O Hf O O O O O Hf O Hf O Hf Hf Hf Hf Hf Hf Hf Hf O O O Hf Hf O O Hf O O O Hf O Hf Al O Al Al O Al O O O Al O Al O O O Gd O O Gd O", "tags": "10111101010011110011001101001001100010001001010101010111000000010100100111211111222121211122212122222212121112221111221211211111212212222222111211111111111111111111", "positions_angstrom": [[1.102, 1.838, 9.726], [8.316, 8.392, 5.186], [4.315, 4.23, 11.733], [1.203, 0.396, 11.928], [1.266, 1.879, 11.345], [0.652, 6.281, 11.524], [6.318, 6.711, 5.007], [4.236, 2.533, 11.456], [1.421, 1.264, 5.261], [4.462, 9.785, 9.973], [6.534, 1.057, 5.686], [5.37, 5.598, 5.699], [2.876, 8.261, 11.192], [4.246, 5.125, 9.337], [8.224, 8.887, 11.331], [0.139, 2.828, 11.959], [9.181, 1.003, 5.327], [1.27, 0.757, 8.558], [6.85, 9.184, 12.191], [8.016, 2.565, 12.206], [0.269, 9.429, 5.462], [5.67, 9.144, 5.494], [8.72, 7.46, 11.874], [3.33, 7.588, 8.698], [2.613, 5.385, 7.302], [9.05, 4.93, 12.287], [7.86, 4.992, 7.863], [8.038, 2.604, 7.044], [5.299, 5.047, 10.576], [3.978, 0.631, 5.462], [2.709, 4.539, 5.918], [9.26, 6.14, 9.803], [3.079, 8.885, 9.692], [3.137, 3.019, 6.215], [5.168, 0.045, 7.759], [8.206, 8.943, 8.086], [1.748, 9.787, 9.261], [0.126, 0.5, 5.845], [1.202, 4.577, 5.325], [2.591, 0.856, 7.631], [2.673, 2.458, 11.88], [9.595, 8.329, 7.507], [6.825, 8.054, 5.768], [5.705, 6.472, 11.103], [2.78, 1.459, 6.13], [4.323, 1.858, 9.976], [8.992, 4.563, 5.524], [9.574, 6.185, 11.394], [10.44, 6.802, 5.533], [6.737, 1.18, 9.755], [10.389, 5.257, 6.006], [0.142, 10.018, 12.775], [3.793, 6.082, 8.143], [9.312, 9.976, 11.83], [9.038, 3.536, 9.564], [6.749, 9.589, 13.871], [3.939, 5.173, 5.03], [8.042, 10.459, 7.52], [7.034, 8.044, 7.397], [0.086, 0.824, 7.457], [4.993, 6.322, 7.099], [9.786, 8.22, 5.892], [7.77, 4.099, 6.514], [8.08, 8.939, 9.705], [9.235, 4.966, 8.733], [5.257, 0.611, 9.338], [6.305, 4.276, 5.855], [5.329, 0.082, 6.136], [9.352, 3.416, 12.709], [7.97, 1.132, 6.409], [10.423, 5.112, 7.641], [0.816, 8.629, 13.117], [10.047, 6.502, 14.51], [9.879, 8.689, 17.041], [5.618, 7.078, 22.939], [9.868, 7.018, 19.4], [4.57, 3.418, 19.407], [7.078, 9.513, 18.066], [4.09, 1.689, 17.468], [3.766, 9.146, 17.357], [8.381, 1.826, 21.176], [1.661, 8.823, 22.565], [4.247, 0.074, 21.466], [5.244, 5.891, 14.003], [9.495, 3.576, 21.466], [4.972, 5.241, 18.753], [5.659, 5.321, 20.983], [10.314, 0.344, 14.142], [7.818, 8.645, 14.671], [9.745, 3.596, 19.239], [8.06, 7.072, 22.991], [2.808, 0.074, 22.99], [3.132, 5.325, 21.178], [4.238, 4.079, 15.69], [0.368, 7.076, 22.937], [2.01, 3.81, 14.606], [5.618, 3.574, 22.941], [0.41, 8.822, 20.98], [2.809, 3.574, 22.993], [1.66, 5.324, 22.565], [8.06, 0.073, 22.989], [6.913, 8.823, 22.566], [4.616, 0.185, 19.368], [1.661, 1.822, 22.565], [9.384, 1.451, 17.116], [0.409, 5.325, 20.979], [9.477, 0.078, 19.301], [3.159, 7.109, 17.083], [5.04, 6.474, 16.972], [3.132, 1.825, 21.177], [8.383, 8.823, 21.176], [8.38, 5.325, 21.175], [6.08, 5.059, 15.607], [6.436, 4.428, 17.746], [1.698, 7.397, 18.505], [2.925, 5.19, 18.023], [8.059, 3.576, 22.993], [5.659, 1.816, 20.983], [8.92, 7.471, 15.744], [0.408, 1.815, 20.981], [2.786, 3.164, 16.795], [7.022, 1.808, 18.361], [6.911, 1.822, 22.567], [0.421, 1.862, 18.847], [5.361, 8.971, 18.771], [0.748, 5.569, 18.863], [0.571, 5.087, 15.343], [0.103, 1.712, 15.468], [4.246, 3.575, 21.469], [3.576, 4.785, 13.704], [2.809, 7.074, 22.991], [5.66, 8.822, 20.983], [1.526, 0.023, 18.535], [9.497, 0.075, 21.464], [6.912, 5.324, 22.567], [3.132, 8.824, 21.176], [0.368, 3.576, 22.935], [4.247, 7.076, 21.466], [5.619, 0.075, 22.939], [0.368, 0.074, 22.937], [9.747, 3.314, 14.338], [0.226, 8.83, 18.773], [10.221, 5.602, 17.182], [9.497, 7.075, 21.464], [8.109, 0.452, 18.132], [6.384, 3.928, 10.321], [1.681, 7.44, 12.222], [7.607, 2.715, 10.253], [1.969, 2.942, 18.726], [6.726, 2.176, 13.51], [6.841, 3.43, 14.757], [5.233, 2.03, 12.594], [2.904, 6.488, 13.067], [2.972, 0.272, 17.473], [0.583, 3.368, 16.664], [5.325, 1.853, 18.932], [1.955, 1.224, 16.214], [2.113, 6.342, 15.662], [4.521, 7.17, 19.352], [8.436, 3.785, 17.443], [7.116, 0.621, 14.141], [5.251, 9.095, 14.133], [4.798, 7.754, 12.521], [7.85, 5.851, 16.151]]}, "structure_after_r2SCAN": {"cell_angstrom": [10.5, 10.5, 28.0], "elements": "O O O O Si O O Si O O O Si O O Si O O Si O O O O O O O O O O Si O Si O Si O O Si O Si O O O O Si O Si O O Si O O Si Si Si O O Si O O O O O Si Si O Si Si O Si Si Si O O O O O O O O O O O Hf Hf O Hf Hf O O O O O O O O O O O O O Hf O Hf O Hf O O O Hf O O O O Hf O O O O O Hf O Hf O Hf Hf Hf Hf Hf Hf Hf Hf O O O Hf Hf O O Hf O O O Hf O Hf Al O Al Al O Al O O O Al O Al O O O Gd O O Gd O", "tags": "10111101010011110011001101001001100010001001010101010111000000010100100111211111222121211122212122222212121112221111221211211111212212222222111211111111111111111111", "positions_angstrom": [[1.111, 1.876, 9.695], [8.316, 8.392, 5.186], [4.43, 4.228, 11.644], [1.304, 0.493, 11.908], [1.284, 1.972, 11.3], [0.56, 6.308, 11.392], [6.318, 6.711, 5.007], [4.262, 2.557, 11.392], [1.421, 1.264, 5.261], [4.454, 9.756, 9.959], [6.534, 1.057, 5.686], [5.37, 5.598, 5.699], [2.815, 8.269, 11.119], [4.237, 5.111, 9.318], [8.224, 8.967, 11.274], [0.112, 2.865, 11.931], [9.181, 1.003, 5.327], [1.27, 0.757, 8.558], [6.857, 9.335, 12.088], [7.963, 2.55, 12.137], [0.269, 9.429, 5.462], [5.67, 9.144, 5.494], [8.675, 7.535, 11.845], [3.32, 7.592, 8.661], [2.613, 5.385, 7.302], [8.922, 4.958, 12.134], [7.86, 4.992, 7.863], [8.038, 2.604, 7.044], [5.38, 5.036, 10.469], [3.978, 0.631, 5.462], [2.709, 4.539, 5.918], [9.15, 6.194, 9.736], [3.058, 8.889, 9.636], [3.137, 3.019, 6.215], [5.168, 0.045, 7.759], [8.206, 8.943, 8.086], [1.724, 9.792, 9.244], [0.126, 0.5, 5.845], [1.202, 4.577, 5.325], [2.591, 0.856, 7.631], [2.674, 2.645, 11.803], [9.595, 8.329, 7.507], [6.825, 8.054, 5.768], [5.833, 6.466, 10.944], [2.78, 1.459, 6.13], [4.313, 1.82, 9.953], [8.992, 4.563, 5.524], [9.476, 6.249, 11.315], [10.44, 6.802, 5.533], [6.74, 1.145, 9.745], [10.389, 5.257, 6.006], [0.186, 10.066, 12.638], [3.793, 6.082, 8.143], [9.403, 10.025, 11.634], [9.068, 3.535, 9.573], [6.708, 9.594, 13.772], [3.939, 5.173, 5.03], [8.042, 10.459, 7.52], [7.034, 8.044, 7.397], [0.086, 0.824, 7.457], [4.993, 6.322, 7.099], [9.786, 8.22, 5.892], [7.77, 4.099, 6.514], [8.041, 8.956, 9.677], [9.235, 4.966, 8.733], [5.263, 0.579, 9.326], [6.305, 4.276, 5.855], [5.329, 0.082, 6.136], [9.264, 3.468, 12.572], [7.97, 1.132, 6.409], [10.423, 5.112, 7.641], [0.842, 8.674, 13.006], [10.098, 6.505, 14.128], [9.848, 8.757, 16.644], [5.489, 7.09, 22.459], [9.742, 7.028, 18.942], [4.498, 3.413, 18.936], [6.983, 9.525, 17.638], [4.105, 1.694, 17.039], [3.667, 9.119, 16.963], [8.252, 1.839, 20.697], [1.532, 8.836, 22.085], [4.118, 0.087, 20.986], [5.159, 5.838, 13.683], [9.365, 3.589, 20.986], [4.906, 5.251, 18.37], [5.53, 5.334, 20.503], [10.26, 0.394, 13.964], [7.839, 8.652, 14.454], [9.672, 3.64, 18.792], [7.931, 7.085, 22.511], [2.679, 0.087, 22.51], [3.002, 5.337, 20.698], [4.201, 4.086, 15.385], [0.238, 7.089, 22.457], [1.902, 3.59, 14.421], [5.489, 3.586, 22.461], [0.281, 8.835, 20.5], [2.679, 3.586, 22.513], [1.531, 5.336, 22.085], [7.93, 0.086, 22.509], [6.784, 8.836, 22.086], [4.485, 0.179, 18.882], [1.532, 1.835, 22.085], [9.387, 1.454, 16.668], [0.28, 5.337, 20.499], [9.394, 0.09, 18.846], [3.077, 7.087, 16.73], [4.981, 6.509, 16.608], [3.002, 1.838, 20.697], [8.254, 8.836, 20.696], [8.251, 5.338, 20.695], [6.0, 5.151, 15.311], [6.372, 4.471, 17.385], [1.576, 7.355, 18.07], [2.86, 5.161, 17.64], [7.93, 3.588, 22.513], [5.53, 1.829, 20.503], [8.972, 7.43, 15.413], [0.279, 1.828, 20.501], [2.781, 3.187, 16.553], [6.99, 1.79, 17.868], [6.782, 1.835, 22.087], [0.351, 1.908, 18.379], [5.276, 8.957, 18.309], [0.536, 5.553, 18.409], [0.522, 5.073, 15.017], [0.224, 1.834, 15.126], [4.116, 3.588, 20.989], [3.477, 4.708, 13.509], [2.679, 7.086, 22.511], [5.53, 8.835, 20.503], [1.492, -0.006, 18.228], [9.368, 0.088, 20.984], [6.782, 5.337, 22.087], [3.002, 8.837, 20.696], [0.239, 3.589, 22.455], [4.117, 7.089, 20.986], [5.489, 0.088, 22.459], [0.238, 0.087, 22.457], [9.643, 3.443, 14.204], [0.204, 8.862, 18.357], [10.118, 5.758, 16.679], [9.368, 7.088, 20.984], [8.086, 0.417, 17.616], [6.402, 3.872, 10.175], [1.617, 7.422, 12.107], [7.619, 2.673, 10.173], [1.983, 2.837, 18.428], [6.692, 2.162, 13.476], [6.896, 3.404, 14.735], [5.183, 2.028, 12.583], [2.833, 6.374, 12.797], [2.973, 0.285, 17.225], [0.548, 3.445, 16.512], [5.294, 1.856, 18.478], [1.899, 1.243, 16.024], [2.175, 6.19, 15.27], [4.372, 7.187, 18.899], [8.259, 3.619, 16.814], [7.026, 0.618, 14.146], [5.236, 9.017, 14.012], [4.771, 7.727, 12.325], [7.758, 5.921, 15.742]]}, "run_times": ["melt and quench of 2 cells with the learned potential PET-MAD, 64 runs (164 atoms): 2,095 to 5,584 s each on 4 vCPUs (AMD EPYC, Intel Xeon).", "r²SCAN relaxation in VASP, 128 runs (164 atoms): 663 to 18,390 s each on 16 vCPUs (AMD EPYC, Intel Xeon).", "HSE06 single point in VASP, 4 runs (164 atoms): 1,049 to 1,639 s each on 16 vCPUs (AMD EPYC, Intel Xeon)."]}